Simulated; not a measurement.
{"formula": "GaAlN2", "space_group": "P-4m2", "property": "surface energy and band edges", "of": {"face": "(0 0 1)", "termination": "half a plane of Ga, with N at 1.15 Å beneath it as cut"}, "method": {"name": "r²SCAN on a slab, with HSE06 for the band edges that are marked so", "program": "dft", "known_error": "In our tests on ten faces, ionisation energies were on average 0.4 eV off in HSE06 and 0.8 in r²SCAN, and up to 1.1 and 1.7 too low (MgO), and seven faces' affinities 0.3 and 0.4 eV off on average, and up to 0.9 and 1.2; the surface energy is untested."}, "notes": ["The band edges are the crystal's own, and leave out the face's states in the gap.", "The cut leaves half of one plane on each side, and a face that ends in a whole plane can have very different values.", "The cut breaks 20.3 Ga–N (1.95 Å) bonds per nm², for the two new faces together.", "The slab is bare and stoichiometric. A learned potential (PET-OMat) chose its cut and starting positions, from which r²SCAN relaxed it, with its middle held. A reconstruction may have been missed.", "The remaining notes are on the crystal's structure and ground state.", "The gap in r²SCAN is typically 20 to 30% too narrow, by our tests."], "caution": "The crystal's structure or ground state is in some doubt; see the notes after the results.", "structure": {"cell": {"a": 3.139, "c": 4.423}, "sites": [["Ga", "1a", 0, 0, 0], ["Al", "1c", 0.5, 0.5, 0.5], ["N", "2g", 0, 0.5, 0.2609]], "relaxed_in": "r²SCAN", "starting_structure": "a calculated one from the Open Quantum Materials Database", "slab": {"atoms": 48, "thickness_A": 26.5, "surface_cell": {"a": 4.44, "b": 4.44, "gamma": 90.0}}}, "values": {"surface_energy_J_per_m2": 3.36, "ionisation_energy_eV": 4.87, "electron_affinity_eV": 1.5, "ionisation_energy_hse06_eV": 5.12, "electron_affinity_hse06_eV": 0.95, "gap_at_face_eV": 1.71, "filled_surface_states_above_valence_top_eV": 0.39, "empty_surface_states_below_conduction_bottom_eV": 1.27, "tensile_surface_stress_averaged_over_directions_N_per_m": -1.9, "outer_atoms_move_out_from_slab_middle_A": {"Ga": -0.51}}, "ground_state": {"method": "r²SCAN", "program": "dft", "energy_above_hull_meV_per_atom": 16, "magnetic_order": "none"}, "notes_on_the_results": {"notes": ["The remaining notes are on the crystal's structure and ground state.", "Another structure of this formula, one from the Materials Project in space group P3m1, lies 8 meV per atom below the crystal."]}, "run_times": {"this_property": ["The learned potential PET-OMat, first guess at the structure, which DFT may not use (4 atoms): 10 s on 4 vCPUs (AMD EPYC).", "The learned potential PET-OMat, screening and relaxations of candidate slabs, 3 runs (at most 128 atoms): from 40 s (1 face) to 3.3 min (12 faces) on 16 vCPUs, summing to 4.7 min.", "r²SCAN single point, 12 runs: from 5 s (4 atoms, 280 k-points) to 50 s (48 atoms, 25 k-points, cell with vacuum) on 4 vCPUs (Intel Xeon), summing to 4.5 min.", "r²SCAN single point (44 atoms, 20 k-points, cell with vacuum): 22 s on 16 vCPUs (Intel Xeon).", "r²SCAN relaxation in a fixed cell, 6 runs (cell with vacuum): from 8 s (20 atoms, 24 k-points, 5 steps) to 24 s (44 atoms, 12 k-points, 5 steps) on 16 vCPUs, summing to 1.9 min.", "r²SCAN single point with band energies, 3 runs (cell with vacuum): from 32 s (48 atoms, 25 k-points, bands at 23 k-points) to 62 s (44 atoms, 20 k-points, bands at 26 k-points) on 16 vCPUs (Intel Xeon), summing to 2.3 min.", "r²SCAN single point with band energies, 2 runs (4 atoms, bands at 1 k-point): 4 s (108 k-points) and 5 s (245 k-points) on 4 vCPUs (Intel Xeon).", "HSE06 single point with band energies (4 atoms, 108 k-points, bands at 1 k-point): 5 s on 16 vCPUs (AMD EPYC).", "HSE06 single point, 3 runs (cell with vacuum): from 19 s (20 atoms, 12 k-points) to 54 s (28 atoms, 6 k-points) on 16 vCPUs (Intel Xeon), summing to 1.9 min.", "Together these used 3.3 vCPU-hours.", "These runs were for 3 cuts of its faces together."]}}